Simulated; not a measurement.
{"material": "amorphous Hf₅₁Sr₃₃La₁₆ oxide", "family": "amorphous high-κ oxides", "design": {"base": "Hf", "second": "Sr", "second_percent": 33, "third": "La", "third_percent": 16, "fourth": null, "fourth_percent": 0, "nitrogen": 0}, "nominal_atomic_percent": {"Hf": 19.69, "La": 6.18, "O": 61.39, "Sr": 12.74}, "method": "One cell of this glass, which learned potentials quenched from the melt and DFT then relaxed. One cell's values scatter about the glass's. Springs kept the hot anions from pairing. So fast a quench leaves more disorder than a real glass has, and the composition may really crystallise or unmix. VASP then calculated the cells in r²SCAN+rVV10 at one k-point, without spin. A cell counts as relaxed if no force is over 0.15 eV/Å. A learned potential proposes how the ions follow a strain or a field, and directions in which it slides are pinned. That can leave one cell's modulus a fifth too high. The moduli are Voigt's averages, an upper bound. Neighbours are counted within 1.32 times the cation's usual distance to its three nearest anions, and their means are over the cations. The mean bond length averages each kind of bond's median. The formation energy is from the elements' crystals and molecules, whose runs had their own cutoff and k-meshes, with no correction. The electrons' responses are plain r²SCAN's. The spectrum is of independent electrons on a finer mesh, with the empty bands raised by HSE06's shift. Tauc's line is fitted where α is 30,000 to 200,000 per cm, and no gap is given where it ends well below the cells' lowest transitions. The index is at 633 nm, from ε∞ in a finite field, with that spectrum's dispersion.", "check_against_measurements": {"summary": "Against measurements on dense films and bulk glasses of oxides and oxynitrides, this method's mean error, and its root-mean-square error in a change, were: density 1% low and 5% (45 cases); Young's modulus 18% low and 21% (29 cases); index 1% high and 3% (34 cases); dielectric constant κ 3% low and 37% (76 cases); Tauc gap 13% low and 23% (31 cases, and 1 with no value). Over amorphous materials of all sorts, they were 1% high and 2% for 50 bond lengths, and 1% high and 13% for 53 coordination numbers. No formation energy or thermal conductivity was compared.", "properties": {"density": {"bar": "met", "least_change_taken_as_resolved": "12%"}, "Young's modulus": {"bar": "missed, with an error in a change of 21% (23% among films), against a bar of 11% and 64% for predicting no change", "least_change_taken_as_resolved": "26%"}, "refractive index": {"bar": "missed, with an error in a change of 4.1% among films, against a bar of 3.5% and 19% for predicting no change", "least_change_taken_as_resolved": "7%"}, "dielectric constant κ": {"bar": "missed, with an error in a change of 37% (45% among films), against a bar of 15% and 90% for predicting no change", "least_change_taken_as_resolved": "57%"}, "Tauc gap": {"bar": "missed, with an error in a change of 23%, against a bar of 9% and 39% for predicting no change", "least_change_taken_as_resolved": "26%"}, "mean bond length": {"bar": "missed, with an error in a change of 2.7% among films, against a bar of 2% and 22% for predicting no change", "least_change_taken_as_resolved": "4%"}, "mean coordination number": {"bar": "missed, with an error in a change of 13% (15% among films), against a bar of 10% and 69% for predicting no change", "least_change_taken_as_resolved": "17%"}}}, "atoms_in_the_cell": {"Hf": 20, "La": 6, "O": 62, "Sr": 13}, "density_g_per_cm3": 7.072, "youngs_modulus_gpa": 98.973, "mean_coordination": 6.282, "mean_bond_length_angstrom": 2.321, "formation_energy_ev_per_atom": -3.595, "bulk_modulus_gpa": 84.599, "shear_modulus_gpa": 37.92, "failures": [], "structure_from_the_learned_potential": {"cubic_cell_side_angstrom": 11.603, "positions_angstrom": {"Hf": [[2.896, 7.024, 5.71], [10.184, 10.68, 2.574], [1.549, 2.373, 10.628], [5.369, 9.267, 5.06], [7.877, 0.121, 5.772], [7.355, 3.094, 4.58], [5.069, 3.888, 6.847], [7.228, 8.354, 1.791], [4.299, 3.552, 9.898], [10.226, 4.64, 10.475], [11.061, 4.963, 4.687], [2.705, 9.645, 7.426], [4.68, 0.797, 4.769], [4.638, 9.534, 11.032], [4.564, 3.36, 1.744], [10.927, 7.713, 1.81], [1.686, 1.516, 6.94], [10.679, 10.657, 7.812], [10.156, 0.702, 11.284], [4.559, 7.292, 8.642]], "La": [[11.54, 7.412, 7.323], [8.001, 9.922, 9.874], [1.102, 4.938, 1.456], [1.626, 4.734, 8.02], [10.028, 2.488, 7.703], [5.625, 5.915, 3.856]], "O": [[6.48, 3.846, 2.813], [0.863, 2.382, 8.683], [11.252, 5.663, 8.969], [5.905, 0.606, 6.34], [3.167, 3.032, 7.168], [7.101, 9.82, 5.898], [0.375, 0.055, 2.909], [3.868, 7.75, 4.105], [0.71, 0.692, 11.348], [5.685, 2.824, 8.537], [10.628, 6.001, 0.38], [3.853, 9.332, 9.003], [5.453, 3.688, 11.507], [8.408, 4.526, 11.309], [2.612, 1.215, 5.092], [2.504, 0.012, 7.878], [9.852, 8.97, 7.254], [8.909, 0.093, 7.613], [4.612, 5.193, 8.567], [6.123, 6.589, 1.69], [7.051, 1.177, 4.053], [0.157, 3.646, 11.402], [5.898, 10.77, 10.159], [2.987, 10.123, 0.279], [9.732, 0.867, 1.634], [4.439, 1.624, 2.69], [0.067, 0.313, 6.53], [4.446, 8.131, 6.683], [8.209, 10.008, 2.46], [8.192, 0.29, 11.044], [10.415, 10.827, 9.794], [8.947, 4.215, 8.683], [4.474, 7.498, 10.716], [11.151, 6.071, 3.087], [0.538, 3.687, 3.38], [2.727, 2.875, 0.861], [1.612, 8.584, 5.968], [0.791, 9.51, 8.312], [5.122, 2.859, 5.095], [2.501, 6.989, 7.866], [10.027, 6.287, 5.873], [7.657, 8.341, 11.415], [1.249, 5.766, 5.58], [3.743, 10.482, 5.834], [10.678, 9.59, 0.877], [11.047, 8.979, 3.451], [8.927, 7.377, 2.337], [3.465, 1.78, 10.05], [5.522, 9.431, 1.226], [5.177, 10.746, 3.728], [6.786, 4.637, 5.92], [8.537, 2.139, 5.961], [2.464, 4.293, 10.099], [0.191, 3.229, 6.146], [9.953, 2.328, 10.197], [4.047, 5.344, 5.784], [3.665, 4.906, 2.605], [9.466, 11.17, 4.579], [6.519, 7.321, 8.672], [1.269, 7.39, 1.289], [9.236, 3.932, 4.102], [6.598, 8.004, 3.974]], "Sr": [[3.611, 7.675, 1.67], [8.764, 5.055, 1.97], [1.315, 10.454, 4.596], [10.708, 1.791, 4.101], [8.138, 5.998, 7.395], [6.635, 6.177, 10.944], [7.541, 2.594, 10.221], [2.381, 0.511, 1.634], [2.601, 3.641, 4.579], [4.822, 0.437, 8.456], [8.962, 8.533, 4.761], [0.882, 9.688, 10.831], [6.725, 0.109, 1.88]]}}, "structure_relaxed_by_dft": {"cubic_cell_side_angstrom": 11.533, "positions_angstrom": {"Hf": [[2.868, 6.987, 5.675], [10.11, 10.615, 2.578], [1.529, 2.35, 10.57], [5.31, 9.201, 5.011], [7.831, 0.113, 5.758], [7.308, 3.063, 4.553], [5.066, 3.872, 6.818], [7.202, 8.275, 1.77], [4.272, 3.515, 9.831], [10.139, 4.582, 10.419], [11.007, 4.942, 4.633], [2.662, 9.59, 7.398], [4.671, 0.791, 4.727], [4.621, 9.504, 10.956], [4.556, 3.363, 1.727], [10.851, 7.679, 1.752], [1.646, 1.525, 6.888], [10.59, 10.593, 7.776], [10.091, 0.665, 11.252], [4.544, 7.281, 8.6]], "La": [[11.443, 7.367, 7.284], [7.95, 9.794, 9.755], [1.127, 4.929, 1.425], [1.635, 4.706, 7.961], [9.952, 2.524, 7.66], [5.586, 5.873, 3.845]], "O": [[6.446, 3.821, 2.788], [0.843, 2.39, 8.631], [11.16, 5.553, 8.861], [5.882, 0.632, 6.319], [3.172, 3.0, 7.153], [7.037, 9.757, 5.858], [0.377, 0.062, 2.883], [3.826, 7.739, 4.074], [0.713, 0.667, 11.295], [5.657, 2.787, 8.485], [10.526, 5.999, 0.327], [3.846, 9.307, 8.955], [5.434, 3.648, 11.43], [8.342, 4.409, 11.274], [2.603, 1.208, 5.058], [2.43, 0.008, 7.842], [9.703, 8.89, 7.323], [8.82, 0.102, 7.615], [4.657, 5.192, 8.534], [6.1, 6.521, 1.652], [6.978, 1.14, 4.036], [0.134, 3.607, 11.366], [5.871, 10.756, 10.096], [2.991, 10.077, 0.315], [9.649, 0.896, 1.675], [4.425, 1.636, 2.678], [0.03, 0.323, 6.49], [4.437, 8.074, 6.631], [8.149, 9.938, 2.471], [8.145, 0.235, 11.031], [10.347, 10.746, 9.747], [8.808, 4.212, 8.649], [4.45, 7.461, 10.664], [11.137, 6.051, 3.031], [0.551, 3.665, 3.335], [2.723, 2.871, 0.848], [1.575, 8.544, 5.931], [0.756, 9.446, 8.273], [5.111, 2.853, 5.065], [2.496, 6.983, 7.828], [9.952, 6.264, 5.81], [7.693, 8.218, 11.337], [1.232, 5.737, 5.553], [3.75, 10.443, 5.842], [10.575, 9.572, 0.849], [10.994, 8.923, 3.416], [8.89, 7.31, 2.354], [3.433, 1.743, 9.999], [5.537, 9.374, 1.195], [5.086, 10.663, 3.664], [6.76, 4.643, 5.869], [8.509, 2.114, 5.905], [2.449, 4.282, 10.057], [0.232, 3.207, 6.096], [9.891, 2.28, 10.125], [4.008, 5.311, 5.769], [3.636, 4.905, 2.585], [9.422, 11.072, 4.584], [6.51, 7.423, 8.656], [1.257, 7.403, 1.18], [9.197, 3.911, 4.086], [6.564, 7.936, 3.944]], "Sr": [[3.607, 7.638, 1.627], [8.717, 4.999, 1.964], [1.361, 10.387, 4.526], [10.659, 1.78, 4.071], [8.077, 6.046, 7.358], [6.609, 6.087, 10.855], [7.471, 2.484, 10.171], [2.388, 0.528, 1.649], [2.595, 3.607, 4.542], [4.757, 0.417, 8.381], [8.906, 8.47, 4.721], [0.898, 9.624, 10.788], [6.693, 0.115, 1.826]]}}, "run_times": ["melt and quench on the learned potential PET-MAD-S 1.6 (with VASP's single points, to correct its pressure), 6 runs (96 to 101 atoms): 7,410 to 14,686 s each on 4 vCPUs (AMD EPYC).", "r²SCAN+rVV10 relaxation in VASP, 6 runs (96 to 101 atoms): 709 to 7,713 s each on 16 vCPUs (AMD EPYC).", "r²SCAN response to a field in VASP, 4 runs (96 to 101 atoms): 2,326 to 5,450 s each on 16 vCPUs (AMD EPYC).", "r²SCAN+rVV10 force constants in VASP, 4 runs (96 to 101 atoms): 725 to 1,632 s each on 16 vCPUs (AMD EPYC).", "r²SCAN+rVV10 elastic constants in VASP, 5 runs (96 to 101 atoms): 1,540 to 2,509 s each on 16 vCPUs (AMD EPYC, Intel Xeon).", "HSE06 levels in VASP, 4 runs (96 to 101 atoms): 330 to 546 s each on 16 vCPUs (AMD EPYC, Intel Xeon).", "r²SCAN optical spectrum in VASP, 4 runs (96 to 101 atoms): 794 to 1,501 s each on 16 vCPUs (AMD EPYC, Intel Xeon).", "r²SCAN+rVV10 elastic constants in VASP, with no result: 2,000 s on 16 vCPUs (AMD EPYC)."]}